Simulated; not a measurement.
{"formula": "Ni3Sb2Se2", "space_group": "C2/m", "property": "electric field gradients and quadrupole couplings", "method": {"name": "r²SCAN", "program": "our DFT code", "known_error": "In our tests on 74 crystals, 83 quadrupole couplings of various elements lay typically 10% from the measured ones, and within 25% four times in five, though small ones can be far off."}, "notes": ["The gradients are for atoms at rest. Vzz is the tensor's principal value of largest size. A coupling is the size of eQVzz/h, for the isotope's tabulated quadrupole moment Q (Stone, IAEA, INDC(NDS)-0833, 2021). A site's number counts its element's sites in the structure's order.", "Spin–orbit coupling is left out, which can move the gradients at and beside Sb. In our tests it moved some heavy elements' by next to nothing, and Bi's in Bi₂Se₃ by over half."], "caution": "Some of these results are doubtful; see the notes after them.", "structure": {"cell": {"a": 11.918, "b": 3.844, "c": 6.373, "beta": 120.89}, "sites": [["Ni", "2a", 0, 0, 0], ["Ni", "4i", 0.261, 0, 0.2288], ["Sb", "4i", 0.3647, 0, 0.6975], ["Se", "4i", 0.1219, 0, 0.7896]], "relaxed_in": "r²SCAN", "starting_structure": "a calculated one from the Alexandria database"}, "values": {"sites": {"Ni1": {"Vzz_1e21_V_per_m2": -2.16, "asymmetry": 0.23, "isotope": "61Ni", "quadrupole_coupling_size_MHz": 8.48, "highest_NQR_line_MHz": 4.27}, "Ni2": {"Vzz_1e21_V_per_m2": 2.34, "asymmetry": 0.11, "isotope": "61Ni", "quadrupole_coupling_size_MHz": 9.17, "highest_NQR_line_MHz": 4.59}, "Sb": {"Vzz_1e21_V_per_m2": 13.0, "asymmetry": 0.56, "Vzz_axis": "at 76° to its shortest bond (to Ni)", "isotope": "121Sb", "quadrupole_coupling_size_MHz": 171, "highest_NQR_line_MHz": 48.6}, "Se": {"Vzz_1e21_V_per_m2": 14.7, "asymmetry": 0.62}}}, "ground_state": {"method": "r²SCAN", "program": "our DFT code", "energy_above_hull_meV_per_atom": 46, "magnetic_order": "none"}, "notes_on_the_results": {"notes": ["By Löwdin's projections, Sb's p orbital along the axis of Vzz holds 1.03 electrons, and the two across it 1.15 each on average. These counts move charge from anions to cations, so they compare only between sites with like neighbours, and to about 0.03 electron. In our tests an imbalance of under 0.2 electron followed the gradient poorly.", "The gradient at Ni1 and Ni2 is less sure than the known error says. In our repeats of gradients over 0.3 × 10²¹ V/m² that passed our other checks, our DFT code's and VASP's sizes differed by over a quarter at 17 of 48 sites of Ni and 12 of 44 of Ir, against 4% of all others.", "At Ni1, Ni2 and Se, a coarser mesh of k-points may change the gradient by up to a quarter, or by 0.04 × 10²¹ V/m² where it is small.", "The remaining notes are on the crystal's structure and ground state.", "Learned potentials relaxed some other structures of this formula and put them higher, and DFT didn't calculate them, so one may still be lower."]}, "run_times": {"this_property": ["Our DFT code, r²SCAN single point with electric field gradients, 2 runs (7 atoms): 19 s (1,600 k-points) and 32 s (3,240 k-points) on 16 vCPUs (AMD EPYC).", "Our DFT code, r²SCAN single point (7 atoms, 784 k-points): 17 s on 16 vCPUs (AMD EPYC).", "Together these used 18 vCPU-minutes."]}}